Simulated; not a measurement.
{"formula": "Cs2KHTe", "space_group": "P4/mmm", "property": "refractive index and optical absorption", "method": {"name": "r²SCAN+rVV10 by independent particles, moved to HSE06's gap, without excitons, local fields, phonons or spin–orbit coupling", "program": "dft", "known_error": "In our tests on 54 crystals with direct gaps over 1.2 eV, it missed the refractive index measured below the gap by 3% on average, while Abbe numbers were about a quarter too high, and absorption near the edge was often only half the measured."}, "notes": ["If p, d or f levels of Te form a band edge, spin–orbit coupling mixes them, which can brighten a weak or forbidden transition, though not one that parity forbids, and can shrink the spread between polarisations.", "The onsets share the error of HSE06's gap. In our tests on 150 semiconductors to which it gave 1 to 4 eV, HSE06 missed the measured gap by 0.3 eV on average, and was up to about 1 eV too narrow in ionic ones.", "The remaining notes are on the crystal's structure and ground state.", "The gap in r²SCAN+rVV10 is typically 20 to 30% too narrow, by our tests.", "With spin–orbit coupling a gap in r²SCAN+rVV10 is usually too narrow, so it needn't be nearer the real one than the gap without."], "caution": "Some of these results are doubtful; see the notes after them.", "structure": {"cell": {"a": 5.789, "c": 5.509}, "sites": [["Cs", "2e", 0, 0.5, 0.5], ["K", "1a", 0, 0, 0], ["H", "1b", 0, 0, 0.5], ["Te", "1c", 0.5, 0.5, 0]], "relaxed_in": "r²SCAN+rVV10", "starting_structure": "a calculated one from the Alexandria database"}, "values": {"refractive_index_at_long_wavelengths": 1.99, "electronic_permittivity": 3.94, "refractive_index_at_589_nm": 2.11, "refractive_index_at_589_nm_by_polarisation": {"across c": 2.13, "along c": 2.06}, "birefringence_at_long_wavelengths": 0.046, "birefringence_at_589_nm": 0.072, "abbe_number": null, "onset_of_direct_absorption_at_1_per_μm_eV": 2.9, "onset_above_band_gap_eV": 0.5, "onset_of_direct_absorption_at_10_per_μm_eV": 3.62, "direct_absorption_at_589_nm_per_μm": 0, "efficiency_of_an_ideal_solar_cell_0.5_μm_thick_by_direct_absorption_percent": 4.7}, "ground_state": {"method": "r²SCAN+rVV10", "program": "dft", "energy_above_hull_meV_per_atom": 45, "magnetic_order": "none"}, "notes_on_the_results": {"notes": ["Every transition is moved up by 0.43 eV, which makes the least direct gap 2.61 eV, as in HSE06. The band gap in HSE06 is 2.40 eV, and without phonons nothing is absorbed between the two.", "The transition across r²SCAN+rVV10's least direct gap, at A, is forbidden or nearly so: its Kane energy 2|p|²/m is under 0.01 eV. The first transition at that point whose mean Kane energy is 1 eV or more lies 0.25 eV higher.", "Some polarisation reaches 1 per μm at 2.89 eV, and at 2.98 eV all of them do, a spread of 0.09 eV. By axis, it is first reached at 2.89 eV across c and 2.98 eV along c.", "Up to 10 eV, the mean ε₂, smoothed by 0.1 eV, has peaks of 5.7 at 4.6 eV and 3.8 at 7.2 eV.", "The mean index rises by 0.1181 from 656 to 486 nm, for an Abbe number of 9.4, which doesn't count, since the crystal absorbs at or near those wavelengths.", "Sunlight (AM1.5G) offers 7.5 mA/cm² above the band gap of 2.40 eV, of which a film 500 nm thick on a mirror, with no reflection at its front, absorbs 2.5 by direct transitions. With only the radiative loss of a perfect absorber with that gap, a film's efficiency would be 4.7%.", "Spin–orbit coupling, which is left out, narrows the least direct gap by 0.11 eV, and may move the onsets by as much."]}, "run_times": {"this_property": ["HSE06 single point with band energies (5 atoms, 54 k-points, bands at 1 k-point): 10 s on 16 vCPUs (Intel Xeon).", "r²SCAN+rVV10 single point with independent-particle optics (5 atoms, 5×5×5 k-mesh, 54 bands, k·p interpolation between the k-points): 20 s on 4 vCPUs (Intel Xeon).", "r²SCAN+rVV10 single point with independent-particle optics (5 atoms, 5×5×5 k-mesh, 1 k-point for the optics, 12 empty bands): 11 s on 4 vCPUs (Intel Xeon).", "Together these used 4.7 vCPU-minutes."]}}